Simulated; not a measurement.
{"formula": "ZrSnO4", "space_group": "I-4m2", "property": "a calculation that gave no result", "of": {"calculation": "a search for hops in a learned potential", "settings": {"ion": "O", "by": "interstitial"}}, "method": {"name": "a search for hops in a learned potential, for the crystal as relaxed in r²SCAN", "program": "UPET 0.3.1, and the DFT code"}, "notes": ["The remaining notes are on the crystal's structure and ground state.", "The gap in r²SCAN is typically 20 to 30% too narrow, by our tests."], "caution": "The crystal's structure or ground state is in some doubt; see the notes after the results.", "structure": {"cell": {"a": 3.969, "c": 10.718}, "sites": [["Zr", "2a", 0, 0, 0], ["Sn", "2c", 0, 0.5, 0.25], ["O", "4e", 0, 0, 0.2027], ["O", "4f", 0, 0.5, 0.0541]], "relaxed_in": "r²SCAN", "starting_structure": "a calculated one from the Alexandria database"}, "ground_state": {"method": "r²SCAN", "program": "dft", "energy_above_hull_meV_per_atom": 86, "magnetic_order": "none"}, "notes_on_the_results": {"notes": ["No barrier is given for interstitial O, since the learned potential PET-MAD lets the extra O bond to another, as a neutral atom would and an ion wouldn't, so it may have missed the ion's own hops. So DFT had no sound path to calculate. The search ran in the learned potential PET-MAD, in a supercell of 54 atoms that repeats every 10.0 Å, with the crystal's lattice held. The interstitial and its saddles were then relaxed again in a cell of 324 atoms (16.8 Å), whose energies are given. The potential has no notion of charge. The interstitial can rest in several forms. Form A is a pair of O atoms 1.51 Å apart that share one O2 site. Form B, which is as low, is at (0.19, 0.50, 0.04), with 2 Zr at 2.20 Å and 1 O at 1.51 Å. Form C, which is 0.40 eV higher, is at (0.31, 0.00, 0.16), with 1 Zr at 2.09 Å and 1 O at 1.48 Å. Energies are counted from the interstitial's lowest form. The interstitial's lowest hops are one from form C to form C, in which 2 atoms move together, by 1.34 and 1.34 Å, with its saddle at 0.49 eV; one from form A to form B, in which 3 atoms move, but not in step, by 2.57, 0.77 and 0.76 Å, at 1.46 eV; one from form B to form B, in which 2 atoms move, but not in step, by 2.56 and 0.77 Å, at 1.47 eV; one from form A to form A, in which 3 atoms move together, by 2.01, 0.76 and 0.76 Å, at 1.48 eV; one from form A to form C, in which 2 atoms move together, by 2.43 and 0.76 Å, at 1.66 eV. Of 21 candidate hops, 14 were followed to a saddle, and 1 of those proved to be several hops in a row. The search dropped 5 of the 21 beforehand, for lying over about 5 eV halfway or for sliding to another resting place. As the potential relaxes them, without DFT, the hops that it followed to a saddle cross the crystal along a, or along a like direction in a separate row at 1.46 eV. That figure doesn't count as a value. Every barrier, place, length and energy here, but the perfect crystal's, comes from structures that the learned potential relaxed and DFT didn't. In the supercell the potential has 1.52 eV for the saddle that limits its own easiest path, and on the same structures, with no atom moved, a second potential, PET-OMat, has 1.08 eV.", "The remaining notes are on the crystal's structure and ground state.", "Another structure of this formula, one from Alexandria in space group Cmmm, lies 44 meV per atom below the crystal."]}, "run_times": {"this_calculation": ["The learned potential PET-MAD, relaxations and nudged elastic bands for an interstitial's hops, then single points of the smaller cell in PET-OMat (55 atoms, at least 14 paths, minima and saddles relaxed again with 325 atoms): 2.1 h on 16 vCPUs (Intel Xeon)."]}}